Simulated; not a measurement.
{"formula": "C14H13NO5", "space_group": "P-1", "property": "effective masses", "method": {"name": "r²SCAN+rVV10 without spin–orbit coupling or phonons, as the bare bands' conductivity masses, averaged over each edge's carriers at 300 K", "program": "The DFT code and BoltzTraP2 26.3.1"}, "notes": ["A carrier's mass is the harmonic mean over directions.", "The distance to the next band is the least at one k-point, among the states within 0.1 eV of the edge.", "A density-of-states mass gives the effective density of states at 300 K, and can lie under the conductivity mass where a band isn't parabolic.", "Coordinates of k are in the reciprocal axes of the conventional cell.", "The remaining notes are on the crystal's structure and ground state.", "In a crystal of molecules, the gap in r²SCAN+rVV10 was typically 35 to 45% narrower than by G₀W₀ in our tests."], "caution": "Some of these results are doubtful; see the notes after them.", "values": {"electron_mass_mₑ": 14, "electron_masses_by_direction_mₑ": {"at 12° from [1−10]": 6.5, "at 22° from [11−1]": 31, "at 18° from [111]": 37}, "electron_density_of_states_mass_mₑ": 9.3, "effective_density_of_conduction_states_at_300_K_per_cm3": 7.2e+20, "conduction_bottom_at": "near k = (0.17, −0.42, 0.08)", "distance_to_the_next_conduction_band_eV": 0.05, "hole_mass_mₑ": 11, "hole_masses_by_direction_mₑ": {"at 18° from a": 6.9, "at 10° from [1−11]": 14, "at 3° from [011]": 19}, "hole_density_of_states_mass_mₑ": 9.1, "effective_density_of_valence_states_at_300_K_per_cm3": 6.9e+20, "valence_top_at": "near k = (0.48, 0.11, −0.25)", "distance_to_the_next_valence_band_eV": 0.01}, "structure": {"cell": {"a": 6.89, "b": 8.633, "c": 10.363, "alpha": 100.77, "beta": 99.02, "gamma": 91.37}, "sites": [["C", "2i", 0.0143, 0.4789, 0.2399], ["C", "2i", 0.0508, 0.3917, 0.8322], ["C", "2i", 0.1284, 0.5598, 0.3771], ["C", "2i", 0.1514, 0.6232, 0.7405], ["C", "2i", 0.2389, 0.3554, 0.8598], ["C", "2i", 0.2938, 0.0188, 0.7093], ["C", "2i", 0.2988, 0.2144, 0.9226], ["C", "2i", 0.3007, 0.0119, 0.2302], ["C", "2i", 0.3397, 0.5903, 0.77], ["C", "2i", 0.3871, 0.9207, 0.6195], ["C", "2i", 0.3955, 0.456, 0.832], ["C", "2i", 0.4007, 0.1007, 0.8293], ["C", "2i", 0.3981, 0.9183, 0.1401], ["C", "2i", 0.4102, 0.09, 0.3498], ["H", "2i", 0.036, 0.6397, 0.4317], ["H", "2i", 0.0659, 0.6796, 0.1441], ["H", "2i", 0.0978, 0.2016, 0.0295], ["H", "2i", 0.1091, 0.7252, 0.6975], ["H", "2i", 0.1375, 0.0337, 0.6849], ["H", "2i", 0.1439, 0.0244, 0.2073], ["H", "2i", 0.1787, 0.4709, 0.4351], ["H", "2i", 0.2519, 0.4455, 0.1578], ["H", "2i", 0.2567, 0.6263, 0.3618], ["H", "2i", 0.307, 0.8568, 0.5257], ["H", "2i", 0.316, 0.8575, 0.0456], ["H", "2i", 0.4055, 0.2568, 1.0136], ["H", "2i", 0.4585, 0.6632, 0.7508], ["O", "2i", 0.1293, 0.162, 0.435], ["O", "2i", 0.1347, 0.1338, 0.9516], ["O", "2i", 0.1413, 0.3771, 0.1704], ["O", "2i", 0.4062, 0.2806, 0.5378], ["O", "2i", 0.4289, 0.5699, 0.1354], ["N", "2i", 0.309, 0.1845, 0.4471]], "relaxed_in": "r²SCAN+rVV10", "starting_structure": "a measured one from the Crystallography Open Database"}, "ground_state": {"method": "r²SCAN+rVV10", "program": "dft", "energy_above_hull_meV_per_atom": 333, "magnetic_order": "none"}, "notes_on_the_results": {"notes": ["HSE06 puts the valence top at zone-boundary point k = (0.5, 0, 0), so the holes' masses may differ from these.", "The remaining notes are on the crystal's structure and ground state.", "Its volume ends 5% smaller than in the measured structure from which it began. The calculation leaves out thermal and zero-point expansion."], "on_the_method": {"known_error": "We have no test on crystals of molecules or on bands as narrow as its electrons' and holes', whose masses depend strongly on the functional, and whose real carriers often hop as small polarons."}}, "run_times": {"this_property": ["r²SCAN+rVV10 single point with band energies, 6 runs (66 atoms, 18 k-points): from 8 s (bands at 14 k-points) to 86 s (bands at 320 k-points) on 16 vCPUs, summing to 3.6 min.", "BoltzTraP2, band interpolation and Boltzmann transport (66 atoms, 7 bands, 317 irreducible k-points): 4 s on 4 vCPUs (Intel Xeon).", "Together these used 58 vCPU-minutes."]}}